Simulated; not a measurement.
{"formula": "CaSc2Zn3", "space_group": "P4/mmm", "property": "electric field gradients and quadrupole couplings", "method": {"name": "r²SCAN", "program": "dft", "known_error": "In our tests on 74 crystals, 83 quadrupole couplings of various elements lay typically 10% from the measured ones, and within 25% four times in five, though small ones can be far off."}, "notes": ["The gradients are for atoms at rest. Vzz is the tensor's principal value of largest size. A coupling is the size of eQVzz/h, for the isotope's tabulated quadrupole moment Q (Stone, IAEA, INDC(NDS)-0833, 2021). A site's number counts its element's sites in the structure's order."], "caution": "Some of these results are doubtful; see the notes after them.", "values": {"sites": {"Ca": {"Vzz_1e21_V_per_m2": -2.09, "asymmetry": 0.0, "isotope": "43Ca", "quadrupole_coupling_size_MHz": 2.06, "highest_NQR_line_MHz": 0.442}, "Sc": {"Vzz_1e21_V_per_m2": 1.14, "asymmetry": 0.0, "Vzz_axis": "along c", "isotope": "45Sc", "quadrupole_coupling_size_MHz": 6.07, "highest_NQR_line_MHz": 1.3}, "Zn1": {"Vzz_1e21_V_per_m2": -0.39, "asymmetry": 0.0, "isotope": "67Zn", "quadrupole_coupling_size_MHz": 1.15, "highest_NQR_line_MHz": 0.345}, "Zn2": {"Vzz_1e21_V_per_m2": 0.12, "asymmetry": 0.0, "isotope": "67Zn", "quadrupole_coupling_size_MHz": 0.357, "highest_NQR_line_MHz": 0.107}}}, "structure": {"cell": {"a": 3.423, "c": 10.317}, "sites": [["Ca", "1a", 0, 0, 0], ["Sc", "2g", 0, 0, 0.3422], ["Zn", "1d", 0.5, 0.5, 0.5], ["Zn", "2h", 0.5, 0.5, 0.1974]], "relaxed_in": "r²SCAN", "starting_structure": "a calculated one from the Alexandria database"}, "ground_state": {"method": "r²SCAN", "program": "dft", "energy_above_hull_meV_per_atom": 14, "magnetic_order": "none"}, "notes_on_the_results": {"notes": ["At Ca, Zn1 and Zn2, a coarser mesh of k-points may change the gradient by up to a quarter, or by 0.04 × 10²¹ V/m² where it is small."]}, "run_times": {"this_property": ["r²SCAN single point with electric field gradients (6 atoms, 3,240 k-points): 12 s on 16 vCPUs (AMD EPYC).", "r²SCAN single point with electric field gradients (6 atoms, 1,568 k-points): 16 s on 4 vCPUs (AMD EPYC).", "Together these used 4.3 vCPU-minutes."]}}